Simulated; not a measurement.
{"series": "on β-Si₃N₄(0001) with 6.0 NH₂ and 6.0 NH per nm²: first a precursor of Al binds at N–H and loses Me as CH₄; and in this step N₂H₄ replaces the grafted group's Me with NHNH₂, releasing CH₄", "what_changes": "the rest of the precursor", "about": "These values are gathered from the members' own records, and the series may have further members that aren't given here. A pair of members is compared in the methods that have both. The methods disagree on it if two put it in opposite orders, each by more than any stated margin, and it's otherwise too close to tell if one is within that margin. Signs are counted likewise. A percentage is null where the mean size is within the margin. Agreement between methods doesn't show that they're right.", "quantities": [{"quantity": "the barrier from the lowest earlier minimum on the surface to the saddle, in eV", "methods_and_checks": [{"for": ["AlMe₂(OiPr) monomer", "AlMe₃ monomer"], "about": "Plane-wave PAW DFT on slabs in VASP 6.6.1, with no zero-point terms. A learned potential proposed the structures, r²SCAN+rVV10 converged them, and any other method is a single point on those. This sort of step missed our check against measurements. Against 4 measured apparent activation energies, of silanes with silica's OH and of water with Al–CH₃, with zero-point terms added, r²SCAN+rVV10 was off by 0.27 eV on average (31% of their mean size), and too low in 2. On the same structures the error was 0.26 eV (30%) in HSE06-D3(BJ), 0.28 eV (33%) in rev-vdW-DF2, 0.48 eV (56%) in RPBE. Of 5 differences over 0.3 eV between those cases, r²SCAN+rVV10 had the right sign in 3, and was off by 0.45 eV (55%) on average. One reference was measured in supercritical CO₂, and one is our slope through two measured rates. No barrier of a metal precursor, or on a nitride, was checked. As a rough test of energies, one molecule's ligand exchanges in r²SCAN+rVV10 released this share of a whole cycle's measured heat, which includes the film's condensation: 72% for Al₂O₃. These checks, and any counts of repeated searches, are from calculations in our DFT code, another code. On our DFT code's structures for 81 cases, VASP's barriers and energies differed from that code's by a mean 0.016 eV in r²SCAN+rVV10 (1.4% of their mean size), by 0.009 eV or less in HSE06-D3(BJ) and RPBE (under 1%), and by 0.031 eV in rev-vdW-DF2 (3%). In the 38 quickest of 64 cases that were repeated whole, r²SCAN+rVV10's values differed by a median 0.013 eV (1%). But three of those searches ended with another path or site, and had values up to fourfold, or 1.5 eV, apart. RPBE has no dispersion term, so can put a state that dispersion binds, as it does a large adsorbed molecule, far too high. The methods' agreement is therefore also counted without it. A value “on a cluster” is a hybrid's on the slab, corrected to the named method on a cluster that is cut from it, and so isn't independent of that hybrid's."}, {"for": ["AlMe₂Cl monomer"], "about": "Plane-wave PAW DFT on slabs in VASP 6.6.1, with no zero-point terms. A learned potential proposed the structures, r²SCAN+rVV10 converged them, and any other method is a single point on those. This sort of step missed our check against measurements. Against 4 measured apparent activation energies, of silanes with silica's OH and of water with Al–CH₃, with zero-point terms added, r²SCAN+rVV10 was off by 0.27 eV on average (31% of their mean size), and too low in 2. On the same structures the error was 0.26 eV (30%) in HSE06-D3(BJ), 0.28 eV (33%) in rev-vdW-DF2, 0.48 eV (56%) in RPBE. Of 5 differences over 0.3 eV between those cases, r²SCAN+rVV10 had the right sign in 3, and was off by 0.45 eV (55%) on average. One reference was measured in supercritical CO₂, and one is our slope through two measured rates. No barrier of a metal precursor, or on a nitride, was checked. As a rough test of energies, one molecule's ligand exchanges in r²SCAN+rVV10 released this share of a whole cycle's measured heat, which includes the film's condensation: 72% for Al₂O₃. These checks, and any counts of repeated searches, are from calculations in our DFT code, another code. On our DFT code's structures for 81 cases, VASP's barriers and energies differed from that code's by a mean 0.016 eV in r²SCAN+rVV10 (1.4% of their mean size), by 0.009 eV or less in HSE06-D3(BJ) and RPBE (under 1%), and by 0.031 eV in rev-vdW-DF2 (3%). In the 38 quickest of 64 cases that were repeated whole, r²SCAN+rVV10's values differed by a median 0.013 eV (1%). But three of those searches ended with another path or site, and had values up to fourfold, or 1.5 eV, apart. RPBE has no dispersion term, so can put a state that dispersion binds, as it does a large adsorbed molecule, far too high. The methods' agreement is therefore also counted without it."}], "members": [{"member": "AlMe₂(OiPr) monomer", "note": "Its own record lists a doubt.", "r²SCAN+rVV10": 1.28, "HSE06-D3(BJ)": 1.3, "rev-vdW-DF2": 1.24, "RPBE": 1.56, "ωB97M-V on a cluster": 1.49}, {"member": "AlMe₂Cl monomer", "r²SCAN+rVV10": 1.35, "HSE06-D3(BJ)": 1.44, "rev-vdW-DF2": 1.37, "RPBE": 1.54}, {"member": "AlMe₃ monomer", "note": "Its own record lists a doubt.", "r²SCAN+rVV10": 1.51, "CCSD(T) on a cluster": 1.57, "HSE06-D3(BJ)": 1.5, "rev-vdW-DF2": 1.4, "RPBE": 1.6, "ωB97M-V on a cluster": 1.54}], "agreement": {"margin": 0.03, "all methods but RPBE and ωB97M-V on a cluster and CCSD(T) on a cluster": {"on_each_member's_sign": {"agree": 3, "disagree": 0}, "on_each_pair's_order": {"agree": 2, "disagree": 0, "too_close_to_tell": 1}}, "all methods": {"on_each_member's_sign": {"agree": 3, "disagree": 0}, "on_each_pair's_order": {"agree": 1, "disagree": 0, "too_close_to_tell": 2}}, "HSE06-D3(BJ) against r²SCAN+rVV10": {"on_each_member's_sign": {"agree": 3, "disagree": 0}, "on_each_pair's_order": {"agree": 3, "disagree": 0}, "mean_difference": 0.0333, "mean_absolute_difference_as_percent_of_the_mean_size": 2.9, "mean_absolute_difference_in_changes_between_members_as_percent_of_their_mean_size": 43.5}, "rev-vdW-DF2 against r²SCAN+rVV10": {"on_each_member's_sign": {"agree": 3, "disagree": 0}, "on_each_pair's_order": {"agree": 2, "disagree": 0, "too_close_to_tell": 1}, "mean_difference": -0.0433, "mean_absolute_difference_as_percent_of_the_mean_size": 4.1, "mean_absolute_difference_in_changes_between_members_as_percent_of_their_mean_size": 56.5}, "RPBE against r²SCAN+rVV10": {"on_each_member's_sign": {"agree": 3, "disagree": 0}, "on_each_pair's_order": {"agree": 2, "disagree": 0, "too_close_to_tell": 1}, "mean_difference": 0.187, "mean_absolute_difference_as_percent_of_the_mean_size": 13.5, "mean_absolute_difference_in_changes_between_members_as_percent_of_their_mean_size": 82.6}, "ωB97M-V on a cluster against r²SCAN+rVV10": {"on_each_member's_sign": {"agree": 2, "disagree": 0}, "on_each_pair's_order": {"agree": 1, "disagree": 0}, "mean_difference": 0.12, "mean_absolute_difference_as_percent_of_the_mean_size": 8.6, "mean_absolute_difference_in_changes_between_members_as_percent_of_their_mean_size": 78.3}}}, {"quantity": "the largest rise on the whole way from the reactants to the products, any desorption included, in eV", "methods_and_checks": [{"for": ["AlMe₂(OiPr) monomer", "AlMe₃ monomer"], "about": "Plane-wave PAW DFT on slabs in VASP 6.6.1, with no zero-point terms. A learned potential proposed the structures, r²SCAN+rVV10 converged them, and any other method is a single point on those. This sort of step missed our check against measurements. Against 4 measured apparent activation energies, of silanes with silica's OH and of water with Al–CH₃, with zero-point terms added, r²SCAN+rVV10 was off by 0.27 eV on average (31% of their mean size), and too low in 2. On the same structures the error was 0.26 eV (30%) in HSE06-D3(BJ), 0.28 eV (33%) in rev-vdW-DF2, 0.48 eV (56%) in RPBE. Of 5 differences over 0.3 eV between those cases, r²SCAN+rVV10 had the right sign in 3, and was off by 0.45 eV (55%) on average. One reference was measured in supercritical CO₂, and one is our slope through two measured rates. No barrier of a metal precursor, or on a nitride, was checked. As a rough test of energies, one molecule's ligand exchanges in r²SCAN+rVV10 released this share of a whole cycle's measured heat, which includes the film's condensation: 72% for Al₂O₃. These checks, and any counts of repeated searches, are from calculations in our DFT code, another code. On our DFT code's structures for 81 cases, VASP's barriers and energies differed from that code's by a mean 0.016 eV in r²SCAN+rVV10 (1.4% of their mean size), by 0.009 eV or less in HSE06-D3(BJ) and RPBE (under 1%), and by 0.031 eV in rev-vdW-DF2 (3%). In the 38 quickest of 64 cases that were repeated whole, r²SCAN+rVV10's values differed by a median 0.013 eV (1%). But three of those searches ended with another path or site, and had values up to fourfold, or 1.5 eV, apart. RPBE has no dispersion term, so can put a state that dispersion binds, as it does a large adsorbed molecule, far too high. The methods' agreement is therefore also counted without it. A value “on a cluster” is a hybrid's on the slab, corrected to the named method on a cluster that is cut from it, and so isn't independent of that hybrid's."}, {"for": ["AlMe₂Cl monomer"], "about": "Plane-wave PAW DFT on slabs in VASP 6.6.1, with no zero-point terms. A learned potential proposed the structures, r²SCAN+rVV10 converged them, and any other method is a single point on those. This sort of step missed our check against measurements. Against 4 measured apparent activation energies, of silanes with silica's OH and of water with Al–CH₃, with zero-point terms added, r²SCAN+rVV10 was off by 0.27 eV on average (31% of their mean size), and too low in 2. On the same structures the error was 0.26 eV (30%) in HSE06-D3(BJ), 0.28 eV (33%) in rev-vdW-DF2, 0.48 eV (56%) in RPBE. Of 5 differences over 0.3 eV between those cases, r²SCAN+rVV10 had the right sign in 3, and was off by 0.45 eV (55%) on average. One reference was measured in supercritical CO₂, and one is our slope through two measured rates. No barrier of a metal precursor, or on a nitride, was checked. As a rough test of energies, one molecule's ligand exchanges in r²SCAN+rVV10 released this share of a whole cycle's measured heat, which includes the film's condensation: 72% for Al₂O₃. These checks, and any counts of repeated searches, are from calculations in our DFT code, another code. On our DFT code's structures for 81 cases, VASP's barriers and energies differed from that code's by a mean 0.016 eV in r²SCAN+rVV10 (1.4% of their mean size), by 0.009 eV or less in HSE06-D3(BJ) and RPBE (under 1%), and by 0.031 eV in rev-vdW-DF2 (3%). In the 38 quickest of 64 cases that were repeated whole, r²SCAN+rVV10's values differed by a median 0.013 eV (1%). But three of those searches ended with another path or site, and had values up to fourfold, or 1.5 eV, apart. RPBE has no dispersion term, so can put a state that dispersion binds, as it does a large adsorbed molecule, far too high. The methods' agreement is therefore also counted without it."}], "members": [{"member": "AlMe₂(OiPr) monomer", "note": "Its own record lists a doubt.", "r²SCAN+rVV10": 1.28, "HSE06-D3(BJ)": 1.3, "rev-vdW-DF2": 1.24, "RPBE": 1.56, "ωB97M-V on a cluster": 1.49}, {"member": "AlMe₂Cl monomer", "r²SCAN+rVV10": 1.35, "HSE06-D3(BJ)": 1.44, "rev-vdW-DF2": 1.37, "RPBE": 1.54}, {"member": "AlMe₃ monomer", "note": "Its own record lists a doubt.", "r²SCAN+rVV10": 1.51, "CCSD(T) on a cluster": 1.57, "HSE06-D3(BJ)": 1.5, "rev-vdW-DF2": 1.4, "RPBE": 1.6, "ωB97M-V on a cluster": 1.54}], "agreement": {"margin": 0.03, "all methods but RPBE and ωB97M-V on a cluster and CCSD(T) on a cluster": {"on_each_member's_sign": {"agree": 3, "disagree": 0}, "on_each_pair's_order": {"agree": 2, "disagree": 0, "too_close_to_tell": 1}}, "all methods": {"on_each_member's_sign": {"agree": 3, "disagree": 0}, "on_each_pair's_order": {"agree": 1, "disagree": 0, "too_close_to_tell": 2}}, "HSE06-D3(BJ) against r²SCAN+rVV10": {"on_each_member's_sign": {"agree": 3, "disagree": 0}, "on_each_pair's_order": {"agree": 3, "disagree": 0}, "mean_difference": 0.0333, "mean_absolute_difference_as_percent_of_the_mean_size": 2.9, "mean_absolute_difference_in_changes_between_members_as_percent_of_their_mean_size": 43.5}, "rev-vdW-DF2 against r²SCAN+rVV10": {"on_each_member's_sign": {"agree": 3, "disagree": 0}, "on_each_pair's_order": {"agree": 2, "disagree": 0, "too_close_to_tell": 1}, "mean_difference": -0.0433, "mean_absolute_difference_as_percent_of_the_mean_size": 4.1, "mean_absolute_difference_in_changes_between_members_as_percent_of_their_mean_size": 56.5}, "RPBE against r²SCAN+rVV10": {"on_each_member's_sign": {"agree": 3, "disagree": 0}, "on_each_pair's_order": {"agree": 2, "disagree": 0, "too_close_to_tell": 1}, "mean_difference": 0.187, "mean_absolute_difference_as_percent_of_the_mean_size": 13.5, "mean_absolute_difference_in_changes_between_members_as_percent_of_their_mean_size": 82.6}, "ωB97M-V on a cluster against r²SCAN+rVV10": {"on_each_member's_sign": {"agree": 2, "disagree": 0}, "on_each_pair's_order": {"agree": 1, "disagree": 0}, "mean_difference": 0.12, "mean_absolute_difference_as_percent_of_the_mean_size": 8.6, "mean_absolute_difference_in_changes_between_members_as_percent_of_their_mean_size": 78.3}}}, {"quantity": "the saddle's energy from the gas, in eV", "methods_and_checks": [{"for": ["AlMe₂(OiPr) monomer", "AlMe₃ monomer"], "about": "Plane-wave PAW DFT on slabs in VASP 6.6.1, with no zero-point terms. A learned potential proposed the structures, r²SCAN+rVV10 converged them, and any other method is a single point on those. This sort of step missed our check against measurements. Against 4 measured apparent activation energies, of silanes with silica's OH and of water with Al–CH₃, with zero-point terms added, r²SCAN+rVV10 was off by 0.27 eV on average (31% of their mean size), and too low in 2. On the same structures the error was 0.26 eV (30%) in HSE06-D3(BJ), 0.28 eV (33%) in rev-vdW-DF2, 0.48 eV (56%) in RPBE. Of 5 differences over 0.3 eV between those cases, r²SCAN+rVV10 had the right sign in 3, and was off by 0.45 eV (55%) on average. One reference was measured in supercritical CO₂, and one is our slope through two measured rates. No barrier of a metal precursor, or on a nitride, was checked. As a rough test of energies, one molecule's ligand exchanges in r²SCAN+rVV10 released this share of a whole cycle's measured heat, which includes the film's condensation: 72% for Al₂O₃. These checks, and any counts of repeated searches, are from calculations in our DFT code, another code. On our DFT code's structures for 81 cases, VASP's barriers and energies differed from that code's by a mean 0.016 eV in r²SCAN+rVV10 (1.4% of their mean size), by 0.009 eV or less in HSE06-D3(BJ) and RPBE (under 1%), and by 0.031 eV in rev-vdW-DF2 (3%). In the 38 quickest of 64 cases that were repeated whole, r²SCAN+rVV10's values differed by a median 0.013 eV (1%). But three of those searches ended with another path or site, and had values up to fourfold, or 1.5 eV, apart. RPBE has no dispersion term, so can put a state that dispersion binds, as it does a large adsorbed molecule, far too high. The methods' agreement is therefore also counted without it. A value “on a cluster” is a hybrid's on the slab, corrected to the named method on a cluster that is cut from it, and so isn't independent of that hybrid's."}, {"for": ["AlMe₂Cl monomer"], "about": "Plane-wave PAW DFT on slabs in VASP 6.6.1, with no zero-point terms. A learned potential proposed the structures, r²SCAN+rVV10 converged them, and any other method is a single point on those. This sort of step missed our check against measurements. Against 4 measured apparent activation energies, of silanes with silica's OH and of water with Al–CH₃, with zero-point terms added, r²SCAN+rVV10 was off by 0.27 eV on average (31% of their mean size), and too low in 2. On the same structures the error was 0.26 eV (30%) in HSE06-D3(BJ), 0.28 eV (33%) in rev-vdW-DF2, 0.48 eV (56%) in RPBE. Of 5 differences over 0.3 eV between those cases, r²SCAN+rVV10 had the right sign in 3, and was off by 0.45 eV (55%) on average. One reference was measured in supercritical CO₂, and one is our slope through two measured rates. No barrier of a metal precursor, or on a nitride, was checked. As a rough test of energies, one molecule's ligand exchanges in r²SCAN+rVV10 released this share of a whole cycle's measured heat, which includes the film's condensation: 72% for Al₂O₃. These checks, and any counts of repeated searches, are from calculations in our DFT code, another code. On our DFT code's structures for 81 cases, VASP's barriers and energies differed from that code's by a mean 0.016 eV in r²SCAN+rVV10 (1.4% of their mean size), by 0.009 eV or less in HSE06-D3(BJ) and RPBE (under 1%), and by 0.031 eV in rev-vdW-DF2 (3%). In the 38 quickest of 64 cases that were repeated whole, r²SCAN+rVV10's values differed by a median 0.013 eV (1%). But three of those searches ended with another path or site, and had values up to fourfold, or 1.5 eV, apart. RPBE has no dispersion term, so can put a state that dispersion binds, as it does a large adsorbed molecule, far too high. The methods' agreement is therefore also counted without it."}], "members": [{"member": "AlMe₂(OiPr) monomer", "note": "Its own record lists a doubt.", "r²SCAN+rVV10": 0.72, "HSE06-D3(BJ)": 0.76, "rev-vdW-DF2": 0.75, "RPBE": 0.82, "ωB97M-V on a cluster": 0.98}, {"member": "AlMe₂Cl monomer", "r²SCAN+rVV10": 0.76, "HSE06-D3(BJ)": 0.91, "rev-vdW-DF2": 0.83, "RPBE": 1.45}, {"member": "AlMe₃ monomer", "note": "Its own record lists a doubt.", "r²SCAN+rVV10": 0.93, "CCSD(T) on a cluster": 1.07, "HSE06-D3(BJ)": 0.98, "rev-vdW-DF2": 0.92, "RPBE": 1.55, "ωB97M-V on a cluster": 1.03}], "agreement": {"margin": 0.03, "all methods but RPBE and ωB97M-V on a cluster and CCSD(T) on a cluster": {"on_each_member's_sign": {"agree": 3, "disagree": 0}, "on_each_pair's_order": {"agree": 3, "disagree": 0}}, "all methods": {"on_each_member's_sign": {"agree": 3, "disagree": 0}, "on_each_pair's_order": {"agree": 3, "disagree": 0}}, "HSE06-D3(BJ) against r²SCAN+rVV10": {"on_each_member's_sign": {"agree": 3, "disagree": 0}, "on_each_pair's_order": {"agree": 3, "disagree": 0}, "mean_difference": 0.08, "mean_absolute_difference_as_percent_of_the_mean_size": 10.0, "mean_absolute_difference_in_changes_between_members_as_percent_of_their_mean_size": 52.4}, "rev-vdW-DF2 against r²SCAN+rVV10": {"on_each_member's_sign": {"agree": 3, "disagree": 0}, "on_each_pair's_order": {"agree": 3, "disagree": 0}, "mean_difference": 0.03, "mean_absolute_difference_as_percent_of_the_mean_size": 4.6, "mean_absolute_difference_in_changes_between_members_as_percent_of_their_mean_size": 38.1}, "RPBE against r²SCAN+rVV10": {"on_each_member's_sign": {"agree": 3, "disagree": 0}, "on_each_pair's_order": {"agree": 3, "disagree": 0}, "mean_difference": 0.47, "mean_absolute_difference_as_percent_of_the_mean_size": 58.5, "mean_absolute_difference_in_changes_between_members_as_percent_of_their_mean_size": 281.0}, "ωB97M-V on a cluster against r²SCAN+rVV10": {"on_each_member's_sign": {"agree": 2, "disagree": 0}, "on_each_pair's_order": {"agree": 1, "disagree": 0}, "mean_difference": 0.18, "mean_absolute_difference_as_percent_of_the_mean_size": 21.8, "mean_absolute_difference_in_changes_between_members_as_percent_of_their_mean_size": 76.2}}}, {"quantity": "the adsorption energy, in eV", "methods_and_checks": [{"for": ["AlMe₂(OiPr) monomer", "AlMe₃ monomer"], "about": "Plane-wave PAW DFT on slabs in VASP 6.6.1, with no zero-point terms. A learned potential proposed the structures, r²SCAN+rVV10 converged them, and any other method is a single point on those. This sort of step missed our check against measurements. Against 4 measured apparent activation energies, of silanes with silica's OH and of water with Al–CH₃, with zero-point terms added, r²SCAN+rVV10 was off by 0.27 eV on average (31% of their mean size), and too low in 2. On the same structures the error was 0.26 eV (30%) in HSE06-D3(BJ), 0.28 eV (33%) in rev-vdW-DF2, 0.48 eV (56%) in RPBE. Of 5 differences over 0.3 eV between those cases, r²SCAN+rVV10 had the right sign in 3, and was off by 0.45 eV (55%) on average. One reference was measured in supercritical CO₂, and one is our slope through two measured rates. No barrier of a metal precursor, or on a nitride, was checked. As a rough test of energies, one molecule's ligand exchanges in r²SCAN+rVV10 released this share of a whole cycle's measured heat, which includes the film's condensation: 72% for Al₂O₃. These checks, and any counts of repeated searches, are from calculations in our DFT code, another code. On our DFT code's structures for 81 cases, VASP's barriers and energies differed from that code's by a mean 0.016 eV in r²SCAN+rVV10 (1.4% of their mean size), by 0.009 eV or less in HSE06-D3(BJ) and RPBE (under 1%), and by 0.031 eV in rev-vdW-DF2 (3%). In the 38 quickest of 64 cases that were repeated whole, r²SCAN+rVV10's values differed by a median 0.013 eV (1%). But three of those searches ended with another path or site, and had values up to fourfold, or 1.5 eV, apart. RPBE has no dispersion term, so can put a state that dispersion binds, as it does a large adsorbed molecule, far too high. The methods' agreement is therefore also counted without it. A value “on a cluster” is a hybrid's on the slab, corrected to the named method on a cluster that is cut from it, and so isn't independent of that hybrid's."}, {"for": ["AlMe₂Cl monomer"], "about": "Plane-wave PAW DFT on slabs in VASP 6.6.1, with no zero-point terms. A learned potential proposed the structures, r²SCAN+rVV10 converged them, and any other method is a single point on those. This sort of step missed our check against measurements. Against 4 measured apparent activation energies, of silanes with silica's OH and of water with Al–CH₃, with zero-point terms added, r²SCAN+rVV10 was off by 0.27 eV on average (31% of their mean size), and too low in 2. On the same structures the error was 0.26 eV (30%) in HSE06-D3(BJ), 0.28 eV (33%) in rev-vdW-DF2, 0.48 eV (56%) in RPBE. Of 5 differences over 0.3 eV between those cases, r²SCAN+rVV10 had the right sign in 3, and was off by 0.45 eV (55%) on average. One reference was measured in supercritical CO₂, and one is our slope through two measured rates. No barrier of a metal precursor, or on a nitride, was checked. As a rough test of energies, one molecule's ligand exchanges in r²SCAN+rVV10 released this share of a whole cycle's measured heat, which includes the film's condensation: 72% for Al₂O₃. These checks, and any counts of repeated searches, are from calculations in our DFT code, another code. On our DFT code's structures for 81 cases, VASP's barriers and energies differed from that code's by a mean 0.016 eV in r²SCAN+rVV10 (1.4% of their mean size), by 0.009 eV or less in HSE06-D3(BJ) and RPBE (under 1%), and by 0.031 eV in rev-vdW-DF2 (3%). In the 38 quickest of 64 cases that were repeated whole, r²SCAN+rVV10's values differed by a median 0.013 eV (1%). But three of those searches ended with another path or site, and had values up to fourfold, or 1.5 eV, apart. RPBE has no dispersion term, so can put a state that dispersion binds, as it does a large adsorbed molecule, far too high. The methods' agreement is therefore also counted without it."}], "members": [{"member": "AlMe₂(OiPr) monomer", "note": "Its own record lists a doubt.", "r²SCAN+rVV10": -0.56, "HSE06-D3(BJ)": -0.51, "rev-vdW-DF2": -0.5, "RPBE": -0.01, "ωB97M-V on a cluster": -0.51}, {"member": "AlMe₂Cl monomer", "r²SCAN+rVV10": -0.59, "HSE06-D3(BJ)": -0.54, "rev-vdW-DF2": -0.53, "RPBE": -0.1}, {"member": "AlMe₃ monomer", "note": "Its own record lists a doubt. In its adsorbed state a bond of the surface's own has already changed.", "r²SCAN+rVV10": -0.58, "CCSD(T) on a cluster": -0.5, "HSE06-D3(BJ)": -0.52, "rev-vdW-DF2": -0.48, "RPBE": -0.05, "ωB97M-V on a cluster": -0.51}], "agreement": {"margin": 0.03, "all methods but RPBE and ωB97M-V on a cluster and CCSD(T) on a cluster": {"on_each_member's_sign": {"agree": 3, "disagree": 0}, "on_each_pair's_order": {"agree": 0, "disagree": 0, "too_close_to_tell": 3}}, "all methods": {"on_each_member's_sign": {"agree": 2, "disagree": 0, "too_close_to_tell": 1}, "on_each_pair's_order": {"agree": 0, "disagree": 0, "too_close_to_tell": 3}}, "HSE06-D3(BJ) against r²SCAN+rVV10": {"on_each_member's_sign": {"agree": 3, "disagree": 0}, "on_each_pair's_order": {"agree": 0, "disagree": 0, "too_close_to_tell": 3}, "mean_difference": 0.0533, "mean_absolute_difference_as_percent_of_the_mean_size": 9.2, "mean_absolute_difference_in_changes_between_members_as_percent_of_their_mean_size": null}, "rev-vdW-DF2 against r²SCAN+rVV10": {"on_each_member's_sign": {"agree": 3, "disagree": 0}, "on_each_pair's_order": {"agree": 0, "disagree": 0, "too_close_to_tell": 3}, "mean_difference": 0.0733, "mean_absolute_difference_as_percent_of_the_mean_size": 12.7, "mean_absolute_difference_in_changes_between_members_as_percent_of_their_mean_size": null}, "RPBE against r²SCAN+rVV10": {"on_each_member's_sign": {"agree": 2, "disagree": 0, "too_close_to_tell": 1}, "on_each_pair's_order": {"agree": 0, "disagree": 0, "too_close_to_tell": 3}, "mean_difference": 0.523, "mean_absolute_difference_as_percent_of_the_mean_size": 90.8, "mean_absolute_difference_in_changes_between_members_as_percent_of_their_mean_size": null}, "ωB97M-V on a cluster against r²SCAN+rVV10": {"on_each_member's_sign": {"agree": 2, "disagree": 0}, "on_each_pair's_order": {"agree": 0, "disagree": 0, "too_close_to_tell": 1}, "mean_difference": 0.06, "mean_absolute_difference_as_percent_of_the_mean_size": 10.5, "mean_absolute_difference_in_changes_between_members_as_percent_of_their_mean_size": null}}}, {"quantity": "the reaction energy, in eV", "methods_and_checks": [{"for": ["AlMe₂(OiPr) monomer", "AlMe₃ monomer"], "about": "Plane-wave PAW DFT on slabs in VASP 6.6.1, with no zero-point terms. A learned potential proposed the structures, r²SCAN+rVV10 converged them, and any other method is a single point on those. This sort of step missed our check against measurements. Against 4 measured apparent activation energies, of silanes with silica's OH and of water with Al–CH₃, with zero-point terms added, r²SCAN+rVV10 was off by 0.27 eV on average (31% of their mean size), and too low in 2. On the same structures the error was 0.26 eV (30%) in HSE06-D3(BJ), 0.28 eV (33%) in rev-vdW-DF2, 0.48 eV (56%) in RPBE. Of 5 differences over 0.3 eV between those cases, r²SCAN+rVV10 had the right sign in 3, and was off by 0.45 eV (55%) on average. One reference was measured in supercritical CO₂, and one is our slope through two measured rates. No barrier of a metal precursor, or on a nitride, was checked. As a rough test of energies, one molecule's ligand exchanges in r²SCAN+rVV10 released this share of a whole cycle's measured heat, which includes the film's condensation: 72% for Al₂O₃. These checks, and any counts of repeated searches, are from calculations in our DFT code, another code. On our DFT code's structures for 81 cases, VASP's barriers and energies differed from that code's by a mean 0.016 eV in r²SCAN+rVV10 (1.4% of their mean size), by 0.009 eV or less in HSE06-D3(BJ) and RPBE (under 1%), and by 0.031 eV in rev-vdW-DF2 (3%). In the 38 quickest of 64 cases that were repeated whole, r²SCAN+rVV10's values differed by a median 0.013 eV (1%). But three of those searches ended with another path or site, and had values up to fourfold, or 1.5 eV, apart. RPBE has no dispersion term, so can put a state that dispersion binds, as it does a large adsorbed molecule, far too high. The methods' agreement is therefore also counted without it. A value “on a cluster” is a hybrid's on the slab, corrected to the named method on a cluster that is cut from it, and so isn't independent of that hybrid's."}, {"for": ["AlMe₂Cl monomer"], "about": "Plane-wave PAW DFT on slabs in VASP 6.6.1, with no zero-point terms. A learned potential proposed the structures, r²SCAN+rVV10 converged them, and any other method is a single point on those. This sort of step missed our check against measurements. Against 4 measured apparent activation energies, of silanes with silica's OH and of water with Al–CH₃, with zero-point terms added, r²SCAN+rVV10 was off by 0.27 eV on average (31% of their mean size), and too low in 2. On the same structures the error was 0.26 eV (30%) in HSE06-D3(BJ), 0.28 eV (33%) in rev-vdW-DF2, 0.48 eV (56%) in RPBE. Of 5 differences over 0.3 eV between those cases, r²SCAN+rVV10 had the right sign in 3, and was off by 0.45 eV (55%) on average. One reference was measured in supercritical CO₂, and one is our slope through two measured rates. No barrier of a metal precursor, or on a nitride, was checked. As a rough test of energies, one molecule's ligand exchanges in r²SCAN+rVV10 released this share of a whole cycle's measured heat, which includes the film's condensation: 72% for Al₂O₃. These checks, and any counts of repeated searches, are from calculations in our DFT code, another code. On our DFT code's structures for 81 cases, VASP's barriers and energies differed from that code's by a mean 0.016 eV in r²SCAN+rVV10 (1.4% of their mean size), by 0.009 eV or less in HSE06-D3(BJ) and RPBE (under 1%), and by 0.031 eV in rev-vdW-DF2 (3%). In the 38 quickest of 64 cases that were repeated whole, r²SCAN+rVV10's values differed by a median 0.013 eV (1%). But three of those searches ended with another path or site, and had values up to fourfold, or 1.5 eV, apart. RPBE has no dispersion term, so can put a state that dispersion binds, as it does a large adsorbed molecule, far too high. The methods' agreement is therefore also counted without it."}], "members": [{"member": "AlMe₂(OiPr) monomer", "note": "Its own record lists a doubt.", "r²SCAN+rVV10": -1.07, "HSE06-D3(BJ)": -1.01, "rev-vdW-DF2": -1.06, "RPBE": -0.88, "ωB97M-V on a cluster": -1.0}, {"member": "AlMe₂Cl monomer", "r²SCAN+rVV10": -1.47, "HSE06-D3(BJ)": -1.34, "rev-vdW-DF2": -1.4, "RPBE": -1.12}, {"member": "AlMe₃ monomer", "note": "Its own record lists a doubt.", "r²SCAN+rVV10": -1.58, "HSE06-D3(BJ)": -1.45, "rev-vdW-DF2": -1.51, "RPBE": -1.25}], "agreement": {"margin": 0.03, "all methods but RPBE and ωB97M-V on a cluster": {"on_each_member's_sign": {"agree": 3, "disagree": 0}, "on_each_pair's_order": {"agree": 3, "disagree": 0}}, "all methods": {"on_each_member's_sign": {"agree": 3, "disagree": 0}, "on_each_pair's_order": {"agree": 3, "disagree": 0}}, "HSE06-D3(BJ) against r²SCAN+rVV10": {"on_each_member's_sign": {"agree": 3, "disagree": 0}, "on_each_pair's_order": {"agree": 3, "disagree": 0}, "mean_difference": 0.107, "mean_absolute_difference_as_percent_of_the_mean_size": 7.8, "mean_absolute_difference_in_changes_between_members_as_percent_of_their_mean_size": 13.7}, "rev-vdW-DF2 against r²SCAN+rVV10": {"on_each_member's_sign": {"agree": 3, "disagree": 0}, "on_each_pair's_order": {"agree": 3, "disagree": 0}, "mean_difference": 0.05, "mean_absolute_difference_as_percent_of_the_mean_size": 3.6, "mean_absolute_difference_in_changes_between_members_as_percent_of_their_mean_size": 11.8}, "RPBE against r²SCAN+rVV10": {"on_each_member's_sign": {"agree": 3, "disagree": 0}, "on_each_pair's_order": {"agree": 3, "disagree": 0}, "mean_difference": 0.29, "mean_absolute_difference_as_percent_of_the_mean_size": 21.1, "mean_absolute_difference_in_changes_between_members_as_percent_of_their_mean_size": 31.4}}}]}